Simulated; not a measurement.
{"material": "amorphous SiO₂/largely crystalline HfO₂ with an oxide layer of 75% Gd and 25% Sr", "family": "dipole layers between amorphous silica and largely crystalline hafnia", "design": {"dopant": "Sr", "codopant": "Gd", "share": 75}, "added_cations_1e14_per_cm2": {"Gd": 5.44, "Sr": 1.81}, "method": "Learned potentials made this structure. NEP89 quenched the two films, and PET-MAD relaxed them, and then, with every mass set to 25 u, melted the middle of the stack at 5000 K, held it at 3200 K for 4.5 ps, cooled it to 1400 K in 9 ps and then to 100 K, and relaxed it. r²SCAN in VASP at 420 eV (PAW, Γ point, dipole correction) then relaxed it for up to 12 steps, towards 0.12 eV/Å. Atoms tagged 0 stayed where the potentials put them, and those tagged 2 moved as one body. A threshold shift is the vacuum step of a blank, which is the same stack with a layer of HfO₂, less this stack's. The learned potential is poor for open 4f shells, so it melted Y in place of Gd, and only the DFT relaxation tells the two apart. There Gd is trivalent, with its 4f electrons held in the core, so their levels are left out of the gap. Our DFT code has no PAW file of Eu, Gd or Yb with 4f in the core, so VASP calculated these cells. The undoped ones are our DFT code's.", "check_against_measurements": "This method missed its check: for six elements, differences between mean shifts were 0.32 V off, where 0.25 was allowed and predicting no change gives 0.44. That supports a large change's direction, and not its size. The other quantities are unchecked. Measured with Gd alone, in other stacks: about −0.35 V from a cap of unknown dose, though +0.11 V without the gate's silicon overlayer (Caraveo-Frescas et al., Applied Physics Letters, 2012). Measured with Sr alone, in other stacks: the most negative of five caps of unknown dose (Kirsch et al., Applied Physics Letters, 2008), whose shifts were 0.25 to 0.6 V in size (Sivasubramani et al., VLSI Symposium 2007).", "limits": "There is no silicon channel, gate metal or fixed charge, and the layer was put at the interface by hand. The potentials have no explicit long-range electrostatics. PET-MAD's energies favour large dipoles more than r²SCAN's do, so it probably exaggerates differences between layers. The slab's free faces can set its gap. The melt's height is fixed by an assumed volume for each oxide, which the added thickness mostly repeats.", "note": "This is one small glass. Its step scatters from glass to glass by 0.6 to 1.2 V, depending on the layer, so only the mean of many is a prediction. A state's shares are of its weight inside VASP's PAW spheres, and another division would give other shares.", "zero_of_the_shifts": "The blank only adds HfO₂ to HfO₂, which should shift nothing, yet its vacuum step lies 0.26 ± 0.05 V from that of the stack with no layer, for an unknown cause. So the zero of these shifts is unsure by about that much, and those from the blank were mostly more negative than the measured ones.", "threshold_shift_of_all_cells_V": {"mean": -0.618, "standard_error": 0.074, "cells": 128, "mean_from_the_stack_with_no_layer": -0.353}, "r2SCAN": {"vacuum_step_hafnia_less_silica_eV": 0.019, "slab_gap_eV": 3.789, "highest_filled_state_shares": {"O": 0.95, "Si": 0.0, "Hf": 0.05, "Gd": 0.0, "Sr": 0.0}, "lowest_empty_state_shares": {"O": 0.34, "Si": 0.08, "Hf": 0.19, "Gd": 0.35, "Sr": 0.04}, "threshold_shift_V": -1.481, "largest_force_left_eV_per_angstrom": 0.083, "dopants": {"Gd": {"effective_coordination_number": 5.35, "oxygen_bond_angstrom": 2.281, "share_of_its_oxygens_on_Si": 0.35, "share_of_its_oxygens_on_Hf": 0.77}, "Sr": {"effective_coordination_number": 5.17, "oxygen_bond_angstrom": 2.53, "share_of_its_oxygens_on_Si": 0.45, "share_of_its_oxygens_on_Hf": 0.64}}, "Si_O_Si_bridges": 43, "oxygens_on_one_Si": 10, "O_O_bonds": 0}, "structure_from_the_learned_potentials": {"cell_angstrom": [10.5, 10.5, 29.0], "elements": "O Si O O O O O O O O O O O Si Si Si O O Si Si O O O O Si Si O Si Si O Si O Si O O O O Si O Si Si O O O Si O O O O O Si O O O O O O O Si O Si O Si O O Si Si Si Si O O O Hf O O Hf Hf O O O O O O O O O O O O Hf O O O Hf O Hf O O O O O O Hf O Hf O O Hf Hf Hf O O Hf O O O Hf Hf O O O O Hf O Hf Hf O Hf O Hf O Hf O O Hf Hf O O O Hf O O O Hf Gd Gd Gd O O O Gd O O O Gd O O Sr O O O Sr Gd", "tags": "0110011100010000110011011111000110010011100000101001011000011110001100111112112222211121222111121121222111221121222211221121212211222112221112121111111111111111111", "positions_angstrom": [[9.02, 7.674, 5.951], [9.848, 8.517, 10.954], [2.751, 7.194, 11.081], [6.569, 7.898, 8.56], [5.704, 0.952, 7.602], [4.362, 9.982, 11.41], [7.047, 6.852, 12.619], [2.573, 1.815, 9.516], [7.184, 9.766, 6.013], [5.627, 4.313, 5.384], [6.888, 3.154, 7.269], [9.107, 0.823, 18.461], [9.786, 10.264, 5.91], [10.114, 6.482, 6.289], [3.222, 9.884, 6.231], [6.782, 3.162, 5.641], [9.359, 6.603, 14.457], [1.571, 6.674, 13.604], [4.653, 4.762, 6.65], [9.652, 3.538, 5.925], [5.782, 6.24, 10.373], [1.364, 5.308, 10.121], [3.261, 10.345, 7.783], [5.908, 2.653, 9.666], [6.342, 5.591, 11.806], [1.75, 6.852, 9.808], [2.038, 9.901, 10.102], [0.173, 5.807, 13.854], [9.175, 4.836, 8.547], [6.327, 1.685, 5.15], [5.993, 0.391, 6.078], [9.658, 10.188, 10.86], [2.812, 10.128, 11.517], [0.166, 2.249, 5.784], [3.303, 5.57, 6.226], [10.379, 5.128, 12.399], [5.41, 5.811, 7.616], [2.508, 6.942, 6.643], [7.108, 10.083, 9.988], [6.663, 2.726, 11.134], [7.71, 8.806, 9.185], [2.224, 7.022, 8.235], [3.272, 8.268, 6.15], [9.987, 6.098, 7.881], [8.67, 9.215, 6.441], [1.891, 0.118, 5.609], [8.467, 7.925, 10.321], [4.352, 3.371, 7.487], [8.018, 1.772, 11.144], [10.084, 5.055, 5.478], [0.534, 0.724, 6.313], [9.544, 4.342, 10.008], [1.067, 7.062, 5.931], [7.646, 9.888, 12.513], [7.174, 4.257, 11.403], [8.748, 9.251, 8.063], [8.274, 3.358, 5.069], [9.363, 3.619, 7.508], [5.638, 2.512, 8.075], [3.203, 3.584, 11.496], [8.097, 0.172, 11.159], [4.069, 7.571, 13.354], [0.286, 4.455, 10.991], [4.597, 10.316, 5.51], [0.81, 0.624, 7.942], [6.348, 6.304, 8.816], [2.275, 2.427, 10.989], [2.613, 7.544, 12.693], [2.168, 0.381, 8.832], [7.698, 5.417, 8.811], [6.406, 8.672, 14.573], [0.736, 2.906, 11.22], [0.406, 7.555, 18.67], [2.216, 6.732, 18.581], [7.204, 8.668, 20.249], [2.029, 0.748, 23.498], [5.551, 10.032, 19.802], [6.969, 1.522, 16.532], [3.778, 7.146, 23.93], [3.777, 9.953, 23.871], [7.276, 9.955, 23.878], [7.279, 1.897, 23.929], [3.778, 4.704, 23.876], [7.27, 0.687, 20.152], [7.283, 3.388, 20.236], [3.962, 8.832, 20.073], [9.018, 4.75, 21.922], [5.159, 6.477, 18.915], [9.027, 7.472, 22.114], [9.027, 0.75, 23.501], [5.526, 9.998, 21.917], [5.835, 3.664, 18.077], [2.51, 3.17, 17.615], [8.371, 8.31, 13.898], [0.082, 8.749, 20.242], [2.028, 5.998, 23.503], [8.859, 8.581, 18.226], [7.466, 5.83, 19.72], [9.017, 9.999, 21.916], [5.751, 2.203, 12.332], [7.276, 4.706, 23.884], [5.527, 4.75, 21.921], [5.529, 0.749, 23.502], [9.223, 9.71, 14.915], [5.595, 4.74, 19.777], [4.29, 4.343, 15.283], [3.778, 1.894, 23.928], [0.279, 3.335, 22.402], [2.703, 1.105, 16.978], [2.121, 2.837, 19.509], [2.026, 4.746, 21.92], [0.289, 3.484, 20.161], [3.78, 8.584, 22.4], [2.029, 2.22, 22.111], [5.528, 7.471, 22.117], [2.025, 9.995, 21.915], [3.781, 7.921, 18.131], [9.046, 4.5, 19.648], [0.276, 9.954, 23.868], [0.279, 7.146, 23.928], [0.368, 4.759, 15.068], [3.586, 9.778, 17.08], [0.278, 8.583, 22.398], [2.37, 1.133, 12.07], [7.278, 3.34, 22.405], [8.852, 9.892, 19.855], [7.279, 7.148, 23.931], [3.779, 3.335, 22.402], [5.359, 1.006, 18.484], [7.297, 1.968, 18.579], [0.28, 1.895, 23.927], [9.027, 6.0, 23.506], [5.53, 2.222, 22.116], [8.611, 3.537, 17.961], [7.159, 7.346, 18.43], [5.529, 5.999, 23.506], [9.028, 2.223, 22.114], [0.277, 4.704, 23.874], [7.302, 6.63, 16.598], [5.665, 3.122, 16.207], [4.124, 7.019, 16.394], [2.028, 7.469, 22.113], [1.141, 0.858, 15.817], [7.278, 8.589, 22.402], [8.793, 5.029, 16.24], [10.034, 10.211, 16.814], [5.545, 6.294, 14.952], [6.974, 4.282, 15.297], [5.21, 5.149, 12.862], [0.482, 7.828, 10.065], [5.611, 10.244, 16.275], [3.876, 3.556, 20.237], [2.055, 1.005, 18.9], [9.813, 5.88, 18.31], [5.694, 8.702, 12.374], [2.092, 9.15, 12.637], [0.876, 8.637, 17.181], [0.354, 0.327, 13.488], [4.33, 1.574, 15.646], [9.918, 8.293, 12.53], [5.87, 8.885, 18.03], [2.372, 5.289, 16.45], [4.244, 3.279, 13.29]]}, "structure_after_r2SCAN": {"cell_angstrom": [10.5, 10.5, 29.0], "elements": "O Si O O O O O O O O O O O Si Si Si O O Si Si O O O O Si Si O Si Si O Si O Si O O O O Si O Si Si O O O Si O O O O O Si O O O O O O O Si O Si O Si O O Si Si Si Si O O O Hf O O Hf Hf O O O O O O O O O O O O Hf O O O Hf O Hf O O O O O O Hf O Hf O O Hf Hf Hf O O Hf O O O Hf Hf O O O O Hf O Hf Hf O Hf O Hf O Hf O O Hf Hf O O O Hf O O O Hf Gd Gd Gd O O O Gd O O O Gd O O Sr O O O Sr Gd", "tags": "0110011100010000110011011111000110010011100000101001011000011110001100111112112222211121222111121121222111221121222211221121212211222112221112121111111111111111111", "positions_angstrom": [[9.02, 7.674, 5.951], [9.929, 8.477, 10.9], [2.887, 7.168, 10.985], [6.569, 7.898, 8.56], [5.704, 0.952, 7.602], [4.497, 9.93, 11.286], [7.225, 6.708, 12.596], [2.628, 1.809, 9.477], [7.184, 9.766, 6.013], [5.627, 4.313, 5.384], [6.888, 3.154, 7.269], [9.532, 0.691, 18.228], [9.786, 10.264, 5.91], [10.114, 6.482, 6.289], [3.222, 9.884, 6.231], [6.782, 3.162, 5.641], [9.709, 6.571, 14.386], [1.858, 6.625, 13.498], [4.653, 4.762, 6.65], [9.652, 3.538, 5.925], [5.844, 6.244, 10.387], [1.489, 5.233, 10.04], [3.261, 10.345, 7.783], [5.926, 2.63, 9.653], [6.449, 5.509, 11.771], [1.83, 6.797, 9.796], [2.07, 9.894, 10.098], [0.485, 5.762, 13.76], [9.175, 4.836, 8.547], [6.327, 1.685, 5.15], [5.993, 0.391, 6.078], [9.759, 10.139, 10.716], [2.957, 10.095, 11.459], [0.166, 2.249, 5.784], [3.303, 5.57, 6.226], [10.57, 5.123, 12.323], [5.41, 5.811, 7.616], [2.508, 6.942, 6.643], [7.146, 10.01, 10.06], [6.762, 2.673, 11.076], [7.736, 8.771, 9.192], [2.224, 7.022, 8.235], [3.272, 8.268, 6.15], [9.987, 6.098, 7.881], [8.67, 9.215, 6.441], [1.891, 0.118, 5.609], [8.517, 7.883, 10.308], [4.352, 3.371, 7.487], [8.137, 1.757, 10.989], [10.084, 5.055, 5.478], [0.534, 0.724, 6.313], [9.618, 4.354, 9.987], [1.067, 7.062, 5.931], [7.898, 9.938, 12.523], [7.276, 4.196, 11.313], [8.748, 9.251, 8.063], [8.274, 3.358, 5.069], [9.363, 3.619, 7.508], [5.638, 2.512, 8.075], [3.316, 3.548, 11.485], [8.239, 0.168, 11.12], [4.346, 7.558, 13.179], [0.401, 4.412, 10.926], [4.597, 10.316, 5.51], [0.81, 0.624, 7.942], [6.348, 6.304, 8.816], [2.383, 2.407, 10.966], [2.864, 7.526, 12.599], [2.168, 0.381, 8.832], [7.698, 5.417, 8.811], [6.661, 8.61, 14.411], [0.83, 2.86, 11.175], [0.868, 7.404, 18.494], [2.699, 6.666, 18.519], [7.671, 8.564, 20.01], [2.528, 0.636, 23.244], [6.027, 9.959, 19.584], [7.387, 1.495, 16.314], [4.277, 7.035, 23.676], [4.277, 9.842, 23.617], [7.776, 9.844, 23.624], [7.779, 1.785, 23.675], [4.278, 4.592, 23.622], [7.74, 0.581, 19.917], [7.761, 3.288, 20.01], [4.449, 8.762, 19.866], [9.518, 4.639, 21.668], [5.627, 6.398, 18.7], [9.526, 7.36, 21.861], [9.527, 0.638, 23.247], [6.026, 9.887, 21.663], [6.332, 3.598, 17.876], [2.965, 3.051, 17.462], [8.611, 8.217, 13.915], [0.567, 8.673, 19.996], [2.528, 5.886, 23.249], [9.348, 8.42, 18.048], [7.96, 5.707, 19.397], [9.516, 9.887, 21.663], [5.907, 2.101, 12.291], [7.775, 4.594, 23.63], [6.026, 4.638, 21.668], [6.029, 0.637, 23.248], [9.48, 9.614, 14.892], [6.073, 4.655, 19.558], [4.623, 4.267, 15.244], [4.277, 1.783, 23.674], [0.778, 3.223, 22.149], [3.143, 1.037, 16.76], [2.592, 2.664, 19.35], [2.525, 4.634, 21.666], [0.773, 3.342, 19.939], [4.279, 8.472, 22.146], [2.528, 2.108, 21.857], [6.028, 7.36, 21.863], [2.525, 9.883, 21.661], [4.209, 7.863, 17.964], [9.538, 4.372, 19.445], [0.775, 9.842, 23.614], [0.778, 7.035, 23.674], [0.724, 4.667, 14.919], [4.0, 9.72, 16.886], [0.778, 8.472, 22.145], [2.52, 1.1, 12.023], [7.778, 3.228, 22.152], [9.315, 9.775, 19.63], [7.779, 7.036, 23.677], [4.278, 3.223, 22.148], [5.807, 0.937, 18.273], [7.759, 1.876, 18.362], [0.779, 1.783, 23.674], [9.526, 5.889, 23.252], [6.03, 2.11, 21.863], [9.1, 3.393, 17.778], [7.575, 7.281, 18.225], [6.028, 5.888, 23.252], [9.528, 2.111, 21.86], [0.776, 4.593, 23.62], [7.73, 6.647, 16.354], [6.077, 3.058, 16.033], [4.446, 6.943, 16.243], [2.527, 7.357, 21.859], [1.602, 0.77, 15.567], [7.777, 8.477, 22.149], [9.178, 4.93, 16.1], [10.595, 10.058, 16.676], [5.861, 6.206, 14.798], [7.331, 4.232, 15.106], [5.317, 5.016, 12.79], [0.542, 7.739, 10.045], [6.044, 10.182, 16.049], [4.375, 3.425, 19.994], [2.43, 0.866, 18.643], [10.38, 5.689, 18.121], [5.978, 8.666, 12.168], [2.286, 9.107, 12.59], [1.356, 8.347, 16.919], [0.474, 0.264, 13.354], [4.72, 1.536, 15.409], [10.062, 8.302, 12.474], [6.296, 8.818, 17.822], [2.701, 5.221, 16.401], [4.351, 3.106, 13.326]]}, "run_times": ["melt and quench of 2 cells with the learned potential PET-MAD, 64 runs (163 atoms): 2,127 to 6,183 s each on 4 vCPUs (AMD EPYC, Intel Xeon).", "r²SCAN relaxation in VASP, 128 runs (163 atoms): 764 to 6,133 s each on 16 vCPUs (AMD EPYC, Intel Xeon).", "HSE06 single point in VASP, 4 runs (163 atoms): 1,410 to 1,821 s each on 16 vCPUs (AMD EPYC, Intel Xeon)."]}